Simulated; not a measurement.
{"formula": "AuSb3", "space_group": "R-3m", "property": "Mössbauer parameters", "of": {"nucleus": "121Sb"}, "method": {"name": "r²SCAN+rVV10", "program": "dft", "known_error": "In our tests its isomer shifts missed 16 measured ones by 0.5 mm/s on average, and its quadrupole couplings missed 83 measured ones of various elements, three of them Sb's, by 10% in the median."}, "notes": ["The parameters are for atoms at rest. Velocities are for the γ ray of 37.13 keV. The coupling is eQVzz, for the ground level's tabulated quadrupole moment Q of −543 mb (Stone, IAEA, INDC(NDS)-0833, 2021). A site's number counts its element's sites in the structure's order.", "The isomer shift is against InSb, from the density at the nucleus by a straight line that is fitted to the measured shifts of 16 sites. In our tests that line put InSb itself at +0.47 mm/s, and not at zero. How well it ranks similar crystals hasn't been tested.", "Spin–orbit coupling is left out, which can move the gradients at and beside Au and Sb. In our tests it moved some heavy elements' by next to nothing, and Bi's in Bi₂Se₃ by over half."], "caution": "Some of these results are doubtful; see the notes after them.", "structure": {"cell": {"a": 4.166, "c": 20.38}, "sites": [["Au", "3a", 0, 0, 0], ["Sb", "3b", 0, 0, 0.5], ["Sb", "6c", 0, 0, 0.259]], "relaxed_in": "r²SCAN+rVV10", "starting_structure": "a calculated one from the Alexandria database"}, "values": {"sites": {"Sb1": {"isomer_shift_mm_per_s": -2.28, "quadrupole_coupling_mm_per_s": 0}, "Sb2": {"isomer_shift_mm_per_s": -2.16, "quadrupole_coupling_mm_per_s": -0.88, "Vzz_1e21_V_per_m2": 2.0, "asymmetry": 0, "Vzz_axis": "along c"}}, "mean_isomer_shift_mm_per_s": -2.2}, "ground_state": {"method": "r²SCAN+rVV10", "program": "dft", "energy_above_hull_meV_per_atom": 43, "magnetic_order": "none"}, "notes_on_the_results": {"notes": ["At Sb2, a coarser mesh of k-points changes the quadrupole coupling by 0.05 mm/s.", "By Löwdin's projections, Sb1's valence shell holds 1.76 s and 3.15 p electrons; Sb2's valence shell holds 1.81 s and 3.32 p electrons, of which the p orbital along the axis of Vzz holds 1.09 electrons, and the two across it 1.12 each on average. These counts move charge from anions to cations, so they compare only between sites with like neighbours, and to about 0.03 electron. In our tests an imbalance of under 0.2 electron followed the gradient poorly. In a few test crystals an s electron was worth about −19 mm/s of shift, and a p electron +1."]}, "run_times": {"this_property": ["r²SCAN+rVV10 single point with electric field gradients, 2 runs (4 atoms): 10 s (10,976 k-points) and 13 s (4,000 k-points) on 16 vCPUs.", "r²SCAN+rVV10 single point (4 atoms, 2,048 k-points): 34 s on 4 vCPUs (Intel Xeon).", "Together these used 8.4 vCPU-minutes."]}}